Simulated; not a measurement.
{"formula": "MgV2O4", "space_group": "Pbcm", "property": "refractive index and optical absorption", "method": {"name": "r²SCAN+U by independent particles, moved to HSE06's gap, without excitons, local fields, phonons or spin–orbit coupling", "program": "dft", "known_error": "We have no test on magnets, and in our tests on 54 other crystals with direct gaps over 1.2 eV, it missed the refractive index measured below the gap by 3% on average."}, "notes": ["The onsets share the error of HSE06's gap. In our tests on seven magnetic oxides of Ti or V, HSE06's gap was 0.9 to 2.2 eV wider than the measured one.", "The remaining notes are on the crystal's structure and ground state.", "In our tests on oxides, the gap in r²SCAN with a U missed measured ones by 0.5 eV on average, and was about as often too wide as too narrow.", "r²SCAN+U can choose the wrong magnetic order, or give one to a crystal that really has none."], "caution": "Some of these results are doubtful; see the notes after them.", "values": {"refractive_index_at_long_wavelengths": 2.2, "electronic_permittivity": 4.82, "refractive_index_at_589_nm": 2.32, "refractive_index_at_589_nm_by_polarisation": {"along a": 2.32, "along b": 2.29, "along c": 2.34}, "birefringence_at_long_wavelengths": 0.03, "birefringence_at_589_nm": 0.042, "abbe_number": null, "onset_of_direct_absorption_at_1_per_μm_eV": 2.8, "onset_above_band_gap_eV": 0.11, "onset_of_direct_absorption_at_10_per_μm_eV": 2.88, "direct_absorption_at_589_nm_per_μm": 0, "efficiency_of_an_ideal_solar_cell_0.5_μm_thick_by_direct_absorption_percent": 6.9}, "structure": {"cell": {"a": 2.876, "b": 9.657, "c": 9.734}, "sites": [["Mg", "4d", 0.2236, 0.1338, 0.25], ["V", "8e", 0.2625, 0.6194, 0.5726], ["O", "4c", 0.2135, 0.25, 0], ["O", "4d", 0.2827, 0.7865, 0.25], ["O", "8e", 0.2614, 0.5238, 0.1147]], "relaxed_in": "r²SCAN+U (U = 1 eV on V)", "starting_structure": "a calculated one from the Materials Project"}, "ground_state": {"method": "r²SCAN+U", "program": "dft", "energy_above_hull_meV_per_atom": 62, "magnetic_order": "antiferromagnetic"}, "notes_on_the_results": {"notes": ["Every transition is moved up by 1.40 eV, which makes the least direct gap 2.73 eV, as in HSE06. The band gap in HSE06 is 2.69 eV, and without phonons nothing is absorbed between the two.", "The transition across r²SCAN+U's least direct gap is forbidden or nearly so: its Kane energy 2|p|²/m is under 0.01 eV. The first transition at that point whose mean Kane energy is 1 eV or more lies 2.79 eV higher.", "The polarisations' onsets lie close together: their spread, from where one reaches 1 per μm to where all do, is 0.02 eV.", "Up to 10 eV, the mean ε₂, smoothed by 0.1 eV, has peaks of 2.8 at 3.0 eV, 5.3 at 5.7 eV and 6.1 at 8.5 eV.", "The mean index rises by 0.1567 from 656 to 486 nm, for an Abbe number of 8.4, which doesn't count, since the crystal absorbs at or near those wavelengths.", "Sunlight (AM1.5G) offers 4.1 mA/cm² above the band gap of 2.69 eV, of which a film 500 nm thick on a mirror, with no reflection at its front, absorbs 3.1. With only the radiative loss of a perfect absorber with that gap, a film's efficiency would be 6.9%. That is as uncertain as the absorption near the edge.", "The shift exceeds the gap that it corrects, so the strength of the absorption near the edge is uncertain. Where that absorption is strong, the index is uncertain too, even at long wavelengths. In a magnet one shift for all transitions is crude, and those within an ion's own shell, which colour many such crystals, are missing.", "The remaining notes are on the crystal's structure and ground state.", "The crystal lies 62 meV per atom above another structure of this formula, one from the Materials Project in space group I4_1/a."]}, "run_times": {"this_property": ["HSE06 single point with band energies (56 atoms, 16 k-points, bands at 1 k-point, spin-polarised): 3.2 min on 32 vCPUs (Intel Xeon).", "r²SCAN+U single point with independent-particle optics (56 atoms, 72 k-points, 36-point k-mesh for the optics, 453 bands, k·p interpolation between the k-points, spin-polarised): 2.0 min on 16 vCPUs (AMD EPYC).", "r²SCAN+U single point with independent-particle optics (56 atoms, 72 k-points, 1 k-point for the optics, 147 empty bands, spin-polarised): 6.0 min on 16 vCPUs (Intel Xeon).", "Together these used 3.8 vCPU-hours."]}}